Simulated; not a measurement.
{"formula": "Ti3Bi", "space_group": "Pm-3n", "property": "surface energy and work function", "of": {"face": "(1 0 0)", "termination": "half a plane of Ti, with Ti2Bi at 1.33 Å beneath it as cut"}, "method": {"name": "r²SCAN on a slab", "program": "dft", "known_error": "In our r²SCAN tests on four faces of Fe and Ni, work functions were 0.25 to 1.0 eV too low, and Fe's mean surface energy matched measurement; other magnets' are untested."}, "notes": ["The surface stress is rough: in our test on one face of a metal, it went from 0.8 to 1.9 N/m with the mesh and the thickness.", "The moments are sizes, for each element's outermost atoms, however deep those lie. Each is within a sphere whose radius is about 0.4 of its atom's shortest bond, so a change in that bond at the face changes the value by that alone.", "The cut leaves half of one plane on each side, and a face that ends in a whole plane can have very different values.", "The cut breaks 31.9 Ti–Ti (2.66 to 3.25 Å) and 21.3 Ti–Bi (2.97 Å) bonds per nm², for the two new faces together.", "The slab is bare and stoichiometric. A learned potential (PET-OMat) chose its cut and starting positions, from which r²SCAN relaxed it. A reconstruction may have been missed, and no other thickness was tried.", "The values leave out spin–orbit coupling.", "The remaining notes are on the crystal's structure and ground state.", "r²SCAN can give a metal moments that are too large, or that the real one lacks, and can choose the wrong order."], "caution": "Some of these results are doubtful; see the notes after them.", "structure": {"cell": {"a": 5.312}, "sites": [["Ti", "6c", 0.25, 0, 0.5], ["Bi", "2a", 0, 0, 0]], "relaxed_in": "r²SCAN", "starting_structure": "a calculated one from the Alexandria database", "slab": {"atoms": 32, "thickness_A": 10.6, "surface_cell": {"a": 7.51, "b": 7.51, "gamma": 90.0}}}, "values": {"surface_energy_J_per_m2": 1.4, "work_function_eV": 3.48, "tensile_surface_stress_averaged_over_directions_N_per_m": 0.7, "outer_atoms_move_out_from_slab_middle_A": {"Ti": -0.2}, "moment_within_spheres_of_topmost_atoms_μB": {"Ti": 1.29}, "their_moment_within_spheres_in_the_crystal_μB": {"Ti": 0.62}}, "ground_state": {"method": "r²SCAN", "program": "dft", "energy_above_hull_meV_per_atom": 2, "magnetic_order": "ferromagnetic"}, "notes_on_the_results": {"notes": ["Those differ slightly, which adds to the error of any difference between the runs, and can by itself fail a check.", "The slab was started in the crystal's magnetic order, and no other was tried, but the spins of some Ti atoms near a face turned over."]}, "run_times": {"this_property": ["The learned potential PET-OMat, first guess at the structure, which DFT may not use (8 atoms): 10 s on 4 vCPUs (AMD EPYC).", "The learned potential PET-OMat, screening and relaxations of candidate slabs, 3 runs (at most 96 atoms): from 69 s (1 face) to 3.1 min (8 faces) on 16 vCPUs (AMD EPYC), summing to 5.7 min.", "r²SCAN relaxation in a fixed cell, with its SCF unconverged, 2 runs (spin-polarised, cell with vacuum): 15 min (32 atoms, 25 k-points) and 36 min (40 atoms, 20 k-points) on 16 vCPUs (Intel Xeon).", "r²SCAN relaxation in a fixed cell (40 atoms, 20 k-points, spin-polarised, cell with vacuum, 6 steps): 2.4 h on 32 vCPUs (Intel Xeon).", "r²SCAN relaxation in a fixed cell, 2 runs (spin-polarised, cell with vacuum, 6 steps): 11 min (24 atoms, 35 k-points) and 63 min (32 atoms, 25 k-points) on 16 vCPUs (Intel Xeon).", "r²SCAN single point, 7 runs (spin-polarised): from 60 s (8 atoms, 1,584 k-points) to 6.0 min (40 atoms, 48 k-points, cell with vacuum) on 16 vCPUs (Intel Xeon), summing to 19 min.", "r²SCAN single point, 2 runs (8 atoms, spin-polarised): 67 s (1,573 k-points) and 6.5 min (1,440 k-points) on 4 vCPUs (Intel Xeon).", "r²SCAN relaxation in a fixed cell, 2 runs (spin-polarised, cell with vacuum): 61 s (16 atoms, 49 k-points, 4 steps) and 4.0 min (24 atoms, 35 k-points, 8 steps) on 16 vCPUs (Intel Xeon).", "Together these used 118 vCPU-hours.", "These runs were for 5 cuts of its faces together."]}}